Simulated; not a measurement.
{"formula": "NdN", "space_group": "Fm-3m", "property": "Seebeck coefficient against doping and temperature", "of": {"carriers": "electrons"}, "method": {"name": "Boltzmann equation at a constant relaxation time, on r²SCAN's bands with spin–orbit coupling", "program": "VASP 6.6.1 and BoltzTraP2 26.3.1", "known_error": "In our tests on six undoped semimetals at 300 K, it had the wrong sign in four, and missed the measured coefficients by 9 to 177 μV/K. In later tests with our DFT code on ScAs and WSi₂, whose bands overlap by over 1 eV, it had the right signs, and missed their small coefficients by up to 7 μV/K. In our tests on 18 doped crystals with gaps under 1 eV in r²SCAN, it missed 76 measured coefficients by 24 μV/K in the median, and nine in ten by under 100."}, "notes": ["The bands are VASP's, with its own PAW files, since our DFT code can't give spin–orbit coupling with the PAW files that we made to hold 4f in the core. So their gap without the coupling can differ from the ground state's.", "BoltzTraP2 interpolated the bands from 184 k-points that symmetry leaves distinct, and misses further points near the edges by about 1 meV.", "The undoped values hang on the gap, and the coefficient above all on the assumption that electrons and holes have the same relaxation time.", "Each mass is that of one parabolic band with as many electrons and the same conductivity or Seebeck coefficient. Those are of the electrons alone, and count the undoped crystal's own among them.", "While one sign of carrier conducts, the coefficient depends on how the relaxation time changes with energy, and not on its length. The second set of values has scattering in proportion to the density of states, which in doped crystals missed measurements by more, nearly always falling short, and sometimes had the wrong sign.", "Doping only moves the Fermi level in the static crystal's bands, which is crude at 10²¹ per cm³. Phonon drag and polarons are left out, and whether the crystal can be so doped or so heated isn't calculated.", "The remaining notes are on the crystal's structure and ground state.", "Nd is calculated as trivalent, with its 4f electrons held in the core, so their moment and levels are left out. Its PAW file is pslibrary's, regenerated with an added f projector that was set by agreement with VASP."], "caution": "Some of these results are doubtful; see the notes after them.", "structure": {"cell": {"a": 5.156}, "sites": [["Nd", "4a", 0, 0, 0], ["N", "4b", 0.5, 0.5, 0.5]], "relaxed_in": "r²SCAN", "starting_structure": "a measured one from the Crystallography Open Database"}, "values": {"net_doping_per_cm3": [1e+18, 1e+19, 1e+20, 1e+21], "seebeck_coefficient_microvolt_per_K": {"300 K": [-159, -160, -59, null], "600 K": [-62, -102, -111, null], "900 K": [-36, -50, -118, null]}, "seebeck_coefficient_with_scattering_by_density_of_states_microvolt_per_K": {"300 K": [-186, -98, -19, null], "600 K": [-127, -118, -49, null], "900 K": [-106, -103, -74, null]}, "conductivity_over_relaxation_time_1e18_per_ohm_m_s": {"300 K": [0.7, 2.5, 16, null], "600 K": [4.1, 4.6, 15, null], "900 K": [10, 10, 16, null]}, "undoped_seebeck_coefficient_microvolt_per_K": {"300 K": -109, "600 K": -57, "900 K": -34}, "undoped_seebeck_coefficient_with_scattering_by_density_of_states_microvolt_per_K": {"300 K": -193, "600 K": -128, "900 K": -106}, "undoped_conductivity_over_relaxation_time_1e18_per_ohm_m_s": {"300 K": 0.59, "600 K": 4.0, "900 K": 10}, "undoped_carriers_of_each_sign_per_cm3": {"300 K": 1.6e+18, "600 K": 1.6e+19, "900 K": 4.9e+19}, "fermi_level_above_the_conduction_band_bottom_eV": {"300 K": [-0.02, 0.03, 0.17, null], "600 K": [0.01, 0.03, 0.15, null], "900 K": [0.04, 0.05, 0.14, null]}, "conductivity_mass_in_electron_masses": {"300 K": [0.1, 0.12, 0.18, null], "600 K": [0.15, 0.15, 0.19, null], "900 K": [0.19, 0.19, 0.21, null]}, "seebeck_mass_in_electron_masses": {"300 K": [0.31, 0.33, 0.43, null], "600 K": [0.39, 0.4, 0.46, null], "900 K": [0.46, 0.46, 0.5, null]}, "highest_power_factor_over_relaxation_time_1e10_W_per_m_K2_s": {"300 K": 6.8, "600 K": 19, "900 K": 35}, "doping_at_that_power_factor_per_cm3": {"300 K": 2e+19, "600 K": 1e+20, "900 K": 4e+20}, "seebeck_coefficient_at_that_power_factor_microvolt_per_K": {"300 K": -126, "600 K": -100, "900 K": -90}, "with_a_coefficient_of_at_least_100_microvolt_per_K": {"highest_power_factor_over_relaxation_time_1e10_W_per_m_K2_s": {"900 K": 34}, "doping_at_that_power_factor_per_cm3": {"900 K": 3e+20}, "seebeck_coefficient_at_that_power_factor_microvolt_per_K": {"900 K": -101}}, "gap_of_these_bands_eV": 0.1}, "ground_state": {"method": "r²SCAN", "program": "our DFT code", "energy_above_hull_meV_per_atom": 0, "magnetic_order_without_4f_moments": "none"}, "notes_on_the_results": {"notes": ["The undoped crystal's own electrons and holes change the coefficient by 10 μV/K or more up to 10¹⁸ per cm³ at 300 K, up to 10¹⁹ at 600 K and up to 10²⁰ at 900 K, and the second set's often at heavier doping and lower temperature too. Those values hang on the gap, and on giving electrons and holes the same relaxation time. r²SCAN usually makes a gap too narrow. In our DFT code and without spin–orbit coupling, HSE06 gives these bands a gap of 0.58 eV.", "The bands have a gap of 0.10 eV, against a gap of 0.15 eV without spin–orbit coupling. A narrow gap or an overlap can change much with the method, and these results with it. The 4f electrons of Nd are held in the core. That leaves out their moments, which would scatter the carriers, and their levels, which may lie in the gap and trap them.", "Within 0.3 eV of their bottom, the conduction bands have minima at X (3 valleys). Valleys with a barrier of under 15 meV between them count as one.", "A null Seebeck coefficient at one doping is where the Fermi level would lie over 0.5 eV beyond the gap, which wasn't calculated.", "The highest power factor is sought among the dopings of 10¹⁷ to 10²¹ per cm³ that give the coefficient the carriers' own sign, and leave the Fermi level within 0.5 eV of the gap. At 900 K its coefficient is under 100 μV/K in size, so the carriers' own conduction of heat would leave a poor thermoelectric.", "The remaining notes are on the crystal's structure and ground state.", "In r²SCAN, a gap as narrow as this crystal's is often half the real one, or less."]}, "run_times": {"this_property": ["VASP, r²SCAN single point, 2 runs (2 atoms): 12 s (5×5×5 k-mesh, light settings) and 16 s (8×8×8 k-mesh) on 4 vCPUs (AMD EPYC).", "VASP, r²SCAN single point with band energies (2 atoms, 8×8×8 k-mesh, bands at 148 k-points): 43 s on 4 vCPUs (AMD EPYC).", "VASP, r²SCAN+SOC single point with band energies, 4 runs (2 atoms, 8×8×8 k-mesh): from 76 s (bands at 30 k-points) to 2.2 min (bands at 71 k-points) on 4 vCPUs, summing to 6.9 min.", "BoltzTraP2, band interpolation and Boltzmann transport (2 atoms, 4 bands, 184 irreducible k-points): 20 s on 4 vCPUs (AMD EPYC).", "BoltzTraP2, band interpolation and search for valleys (2 atoms, 4 bands, 184 irreducible k-points): 26 s on 4 vCPUs (AMD EPYC).", "Together these used 35 vCPU-minutes."]}}